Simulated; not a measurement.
{"material": "amorphous SiO₂/largely crystalline HfO₂ with an oxide layer of 75% Ta and 25% Ga", "family": "dipole layers between amorphous silica and largely crystalline hafnia", "design": {"dopant": "Ga", "codopant": "Ta", "share": 75}, "added_cations_1e14_per_cm2": {"Ga": 1.81, "Ta": 5.44}, "method": "Learned potentials made this structure. NEP89 quenched the two films, and PET-MAD relaxed them, and then, with every mass set to 25 u, melted the middle of the stack at 5000 K, held it at 3200 K for 4.5 ps, cooled it to 1400 K in 9 ps and then to 100 K, and relaxed it. r²SCAN at 500 eV (PAW, Γ point, dipole correction) then relaxed it for up to 12 steps, towards 0.12 eV/Å. Atoms tagged 0 stayed where the potentials put them, and those tagged 2 moved as one body. The undoped stacks' and crystalline oxides' values were calculated beforehand in the DFT code, with the same PAW files. A threshold shift is the vacuum step of a blank, which is the same stack with a layer of HfO₂, less this stack's.", "check_against_measurements": "This method missed its check: for six elements, differences between mean shifts were 0.32 V off, where 0.25 was allowed and predicting no change gives 0.44. That supports a large change's direction, and not its size. The other quantities are unchecked. No measured shift was compared for Ga.", "limits": "There is no silicon channel, gate metal or fixed charge, and the layer was put at the interface by hand. The potentials have no explicit long-range electrostatics. PET-MAD's energies favour large dipoles more than r²SCAN's do, so it probably exaggerates differences between layers. The slab's free faces can set its gap. The melt's height is fixed by an assumed volume for each oxide, which the added thickness mostly repeats.", "note": "This is one small glass. Its step scatters from glass to glass by 0.6 to 1.2 V, depending on the layer, so only the mean of many is a prediction. A state's shares are as the DFT code divides it among the atoms, and another division would give other shares.", "zero_of_the_shifts": "The blank only adds HfO₂ to HfO₂, which should shift nothing, yet its vacuum step lies 0.26 ± 0.05 V from that of the stack with no layer, for an unknown cause. So the zero of these shifts is unsure by about that much, and those from the blank were mostly more negative than the measured ones. This layer's mean shift is negative from the blank and positive from the stack with no layer, so the calculation doesn't show which way it moves a threshold.", "threshold_shift_of_all_cells_V": {"mean": -0.124, "standard_error": 0.075, "cells": 127, "mean_from_the_stack_with_no_layer": 0.145}, "r2SCAN": {"vacuum_step_hafnia_less_silica_eV": -0.363, "slab_gap_eV": 3.817, "highest_filled_state_shares": {"O": 0.95, "Si": 0.0, "Hf": 0.05, "Ga": 0.0, "Ta": 0.0}, "lowest_empty_state_shares": {"O": 0.38, "Si": 0.0, "Hf": 0.24, "Ga": 0.01, "Ta": 0.36}, "threshold_shift_V": -0.739, "largest_force_left_eV_per_angstrom": 0.105, "dopants": {"Ga": {"effective_coordination_number": 3.96, "oxygen_bond_angstrom": 1.838, "share_of_its_oxygens_on_Si": 0.38, "share_of_its_oxygens_on_Hf": 0.25}, "Ta": {"effective_coordination_number": 4.62, "oxygen_bond_angstrom": 1.908, "share_of_its_oxygens_on_Si": 0.12, "share_of_its_oxygens_on_Hf": 0.6}}, "Si_O_Si_bridges": 44, "oxygens_on_one_Si": 7, "O_O_bonds": 0}, "structure_from_the_learned_potentials": {"cell_angstrom": [10.5, 10.5, 29.0], "elements": "O Si O Si O O Si Si O Si O Si O O O O Si O O O O Si Si O O O Si O O O O O Si O O O O Si O O O O Si O O Si Si Si O O O Si O O Si O O O O O O Si Si O O O O O Si Si Si Si O O O O O Hf O Hf O Hf O O O O Hf O O O Hf O O O Hf Hf O O O O O Hf O O O Hf O O O O O Hf Hf Hf Hf Hf Hf O O Hf O O O O Hf Hf O Hf O O Hf O Hf O O O O Hf Hf Hf O O O O O O Ga O Ta Ta O O O O O O O Ta O O O Ga O O Ta O O Ta O Ta", "tags": "11000111100000111010100001100110101010001001010000001100100111111111110012121112111122121221121111122122122212211212212221221212222211112212121111111111111111111111111111", "positions_angstrom": [[3.204, 10.34, 12.311], [7.492, 3.808, 10.529], [5.775, 4.204, 5.304], [0.482, 7.724, 5.948], [7.397, 4.171, 7.314], [2.831, 3.626, 9.668], [5.748, 10.266, 10.668], [2.539, 8.84, 12.158], [7.166, 4.166, 12.092], [7.151, 4.893, 5.867], [1.87, 5.605, 8.183], [2.647, 4.184, 8.193], [4.549, 8.046, 6.205], [10.038, 4.964, 7.179], [6.982, 2.724, 9.443], [7.286, 5.219, 9.794], [6.355, 6.528, 9.598], [0.224, 9.252, 5.403], [7.459, 7.737, 9.581], [6.677, 8.81, 7.318], [4.98, 1.201, 10.874], [1.114, 0.074, 5.856], [10.056, 5.0, 5.548], [2.691, 8.866, 8.109], [0.391, 0.531, 7.224], [0.984, 4.195, 11.489], [2.546, 3.871, 11.225], [0.072, 7.45, 7.523], [1.223, 1.496, 5.075], [10.246, 5.81, 9.693], [0.107, 1.157, 12.108], [8.544, 4.627, 5.043], [3.043, 9.441, 9.554], [0.797, 4.043, 5.067], [2.868, 2.436, 11.886], [3.434, 2.932, 5.359], [6.922, 10.294, 9.546], [5.918, 7.465, 6.836], [4.088, 4.281, 7.458], [10.306, 6.548, 5.065], [3.538, 7.66, 12.588], [8.363, 1.619, 7.409], [0.286, 5.98, 8.204], [9.218, 3.464, 10.639], [2.669, 10.062, 5.909], [8.174, 5.107, 13.047], [9.507, 0.617, 8.031], [7.537, 9.067, 8.664], [5.611, 6.534, 8.129], [2.092, 7.518, 5.896], [8.942, 9.605, 8.136], [4.738, 3.371, 6.262], [8.056, 1.474, 11.633], [9.846, 1.157, 9.544], [7.131, 2.637, 7.799], [1.788, 3.089, 7.321], [9.316, 5.695, 12.047], [5.706, 2.26, 7.032], [6.842, 6.506, 5.9], [5.131, 5.799, 13.406], [4.621, 9.267, 9.975], [9.517, 1.648, 11.032], [4.365, 6.329, 12.138], [5.315, 6.609, 10.832], [3.326, 5.155, 11.716], [2.158, 8.571, 10.597], [6.264, 9.834, 12.138], [2.687, 0.522, 9.846], [3.4, 1.061, 11.233], [10.147, 4.866, 10.974], [1.808, 2.898, 5.683], [3.081, 8.616, 6.543], [10.363, 1.611, 14.795], [1.946, 8.934, 23.953], [7.43, 0.204, 18.037], [5.446, 8.932, 23.948], [2.558, 7.933, 19.941], [0.613, 6.945, 19.76], [8.945, 10.422, 20.214], [3.696, 2.534, 23.515], [4.339, 8.687, 17.842], [3.473, 9.718, 19.508], [1.288, 4.938, 16.178], [1.597, 2.45, 16.955], [3.699, 4.004, 22.124], [7.198, 4.003, 22.133], [5.562, 4.256, 17.773], [1.954, 6.491, 23.897], [10.424, 0.323, 18.013], [0.195, 4.007, 22.136], [7.195, 2.53, 23.519], [1.148, 8.964, 12.965], [5.308, 0.063, 20.128], [8.945, 6.49, 23.904], [3.702, 6.068, 19.765], [0.106, 1.273, 19.842], [3.705, 4.154, 18.757], [5.75, 7.528, 15.945], [6.577, 4.59, 15.887], [1.949, 3.682, 23.944], [7.2, 1.278, 21.933], [9.007, 9.157, 18.473], [3.704, 6.532, 21.938], [0.188, 1.281, 21.938], [0.474, 3.124, 19.144], [5.448, 5.121, 22.421], [0.193, 9.252, 22.139], [7.199, 6.53, 21.942], [7.631, 5.554, 18.003], [3.694, 9.252, 22.132], [8.944, 3.681, 23.952], [8.999, 3.967, 18.781], [1.805, 4.166, 17.994], [3.697, 7.783, 23.525], [6.223, 9.226, 17.182], [0.196, 7.786, 23.532], [8.946, 5.122, 22.428], [1.82, 0.12, 20.302], [5.447, 1.238, 23.885], [7.196, 7.782, 23.529], [3.695, 1.277, 21.933], [8.833, 2.35, 19.968], [7.198, 9.25, 22.134], [5.447, 6.488, 23.898], [7.642, 6.488, 15.965], [0.194, 2.534, 23.523], [6.748, 3.064, 18.876], [5.447, 10.366, 22.416], [0.198, 6.533, 21.947], [8.944, 8.933, 23.957], [1.944, 10.369, 22.421], [5.443, 3.68, 23.945], [7.324, 6.597, 19.807], [0.31, 8.086, 17.99], [7.608, 6.25, 13.972], [8.806, 5.201, 20.342], [1.944, 1.242, 23.889], [8.944, 10.37, 22.422], [7.112, 1.241, 19.716], [1.949, 5.123, 22.422], [2.346, 7.547, 15.75], [8.942, 1.239, 23.896], [0.572, 9.842, 15.469], [5.594, 5.488, 20.357], [4.784, 2.511, 16.935], [8.062, 8.416, 16.736], [5.171, 4.527, 14.643], [6.946, 8.358, 19.002], [8.836, 2.584, 15.14], [0.112, 10.369, 13.712], [8.966, 4.027, 13.985], [2.72, 0.1, 17.871], [4.87, 2.786, 14.145], [5.574, 10.468, 15.714], [0.085, 5.527, 18.305], [5.053, 6.276, 18.172], [8.911, 9.814, 13.513], [0.786, 6.682, 16.573], [9.649, 6.603, 15.731], [4.097, 5.208, 16.031], [1.864, 5.322, 20.291], [7.461, 0.37, 12.997], [7.465, 1.506, 14.488], [8.912, 3.105, 16.894], [3.969, 7.01, 16.643], [2.794, 0.841, 15.216], [2.503, 6.357, 17.968], [4.527, 1.489, 15.451], [9.212, 7.696, 19.887], [1.436, 0.644, 16.687]]}, "structure_after_r2SCAN": {"cell_angstrom": [10.5, 10.5, 29.0], "elements": "O Si O Si O O Si Si O Si O Si O O O O Si O O O O Si Si O O O Si O O O O O Si O O O O Si O O O O Si O O Si Si Si O O O Si O O Si O O O O O O Si Si O O O O O Si Si Si Si O O O O O Hf O Hf O Hf O O O O Hf O O O Hf O O O Hf Hf O O O O O Hf O O O Hf O O O O O Hf Hf Hf Hf Hf Hf O O Hf O O O O Hf Hf O Hf O O Hf O Hf O O O O Hf Hf Hf O O O O O O Ga O Ta Ta O O O O O O O Ta O O O Ga O O Ta O O Ta O Ta", "tags": "11000111100000111010100001100110101010001001010000001100100111111111110012121112111122121221121111122122122212211212212221221212222211112212121111111111111111111111111111", "positions_angstrom": [[3.269, 10.329, 12.331], [7.457, 3.773, 10.496], [5.775, 4.204, 5.304], [0.482, 7.724, 5.948], [7.397, 4.171, 7.314], [2.796, 3.575, 9.645], [5.745, 10.25, 10.618], [2.628, 8.81, 12.195], [7.066, 4.047, 12.04], [7.151, 4.893, 5.867], [1.87, 5.605, 8.183], [2.647, 4.184, 8.193], [4.549, 8.046, 6.205], [10.038, 4.964, 7.179], [6.932, 2.699, 9.421], [7.293, 5.204, 9.782], [6.353, 6.513, 9.606], [0.224, 9.252, 5.403], [7.444, 7.735, 9.578], [6.677, 8.81, 7.318], [4.991, 1.184, 10.861], [1.114, 0.074, 5.856], [10.056, 5.0, 5.548], [2.691, 8.866, 8.109], [0.391, 0.531, 7.224], [0.909, 4.106, 11.47], [2.481, 3.865, 11.191], [0.072, 7.45, 7.523], [1.223, 1.496, 5.075], [10.232, 5.773, 9.697], [0.099, 1.105, 12.116], [8.544, 4.627, 5.043], [3.056, 9.427, 9.558], [0.797, 4.043, 5.067], [2.882, 2.454, 11.867], [3.434, 2.932, 5.359], [6.931, 10.314, 9.512], [5.918, 7.465, 6.836], [4.088, 4.281, 7.458], [10.306, 6.548, 5.065], [3.646, 7.641, 12.635], [8.363, 1.619, 7.409], [0.286, 5.98, 8.204], [9.162, 3.42, 10.609], [2.669, 10.062, 5.909], [8.059, 4.939, 13.048], [9.507, 0.617, 8.031], [7.537, 9.067, 8.664], [5.611, 6.534, 8.129], [2.092, 7.518, 5.896], [8.942, 9.605, 8.136], [4.738, 3.371, 6.262], [8.04, 1.388, 11.623], [9.85, 1.142, 9.542], [7.131, 2.637, 7.799], [1.788, 3.089, 7.321], [9.226, 5.574, 12.084], [5.706, 2.26, 7.032], [6.842, 6.506, 5.9], [4.934, 5.455, 13.333], [4.648, 9.263, 9.883], [9.506, 1.583, 11.047], [4.316, 6.243, 12.116], [5.323, 6.546, 10.85], [3.151, 5.258, 11.551], [2.249, 8.529, 10.632], [6.236, 9.717, 12.051], [2.686, 0.496, 9.879], [3.416, 1.06, 11.25], [10.082, 4.814, 10.973], [1.808, 2.898, 5.683], [3.081, 8.616, 6.543], [10.186, 1.384, 14.831], [1.577, 8.538, 23.938], [7.079, -0.174, 18.026], [5.077, 8.536, 23.934], [2.197, 7.531, 19.927], [0.232, 6.553, 19.774], [8.584, 10.034, 20.199], [3.328, 2.138, 23.5], [4.011, 8.291, 17.844], [3.107, 9.311, 19.511], [0.937, 4.52, 16.223], [1.327, 2.046, 17.08], [3.33, 3.608, 22.109], [6.829, 3.606, 22.118], [5.208, 3.86, 17.726], [1.586, 6.095, 23.882], [10.072, -0.052, 17.999], [-0.173, 3.611, 22.121], [6.827, 2.134, 23.504], [1.237, 8.894, 12.994], [4.946, -0.336, 20.11], [8.577, 6.094, 23.889], [3.352, 5.672, 19.752], [-0.268, 0.889, 19.84], [3.375, 3.761, 18.74], [5.421, 7.163, 15.94], [6.306, 4.227, 15.825], [1.581, 3.286, 23.93], [6.831, 0.881, 21.918], [8.656, 8.778, 18.459], [3.336, 6.136, 21.923], [-0.18, 0.885, 21.923], [0.086, 2.748, 19.175], [5.08, 4.725, 22.406], [-0.175, 8.856, 22.124], [6.83, 6.134, 21.927], [7.274, 5.174, 17.991], [3.326, 8.856, 22.117], [8.575, 3.285, 23.938], [8.635, 3.583, 18.792], [1.449, 3.789, 18.058], [3.329, 7.387, 23.51], [5.87, 8.871, 17.157], [-0.173, 7.389, 23.517], [8.577, 4.726, 22.413], [1.456, -0.27, 20.272], [5.079, 0.842, 23.87], [6.828, 7.386, 23.514], [3.326, 0.881, 21.918], [8.45, 1.957, 19.954], [6.83, 8.853, 22.119], [5.079, 6.092, 23.883], [7.318, 6.141, 15.979], [-0.174, 2.138, 23.508], [6.368, 2.659, 18.833], [5.078, 9.97, 22.4], [-0.171, 6.137, 21.932], [8.575, 8.537, 23.942], [1.576, 9.973, 22.406], [5.075, 3.284, 23.93], [6.962, 6.223, 19.795], [-0.028, 7.699, 17.998], [7.39, 6.024, 13.97], [8.447, 4.829, 20.332], [1.576, 0.846, 23.874], [8.576, 9.974, 22.407], [6.736, 0.85, 19.703], [1.58, 4.727, 22.408], [2.005, 7.138, 15.733], [8.574, 0.843, 23.881], [0.233, 9.521, 15.44], [5.237, 5.111, 20.34], [4.412, 2.153, 16.841], [7.726, 8.069, 16.721], [4.911, 4.182, 14.581], [6.584, 7.965, 18.963], [8.645, 2.363, 15.12], [0.077, 10.224, 13.699], [8.812, 3.808, 13.95], [2.372, -0.362, 17.83], [4.62, 2.432, 14.084], [5.223, 10.133, 15.683], [-0.269, 5.155, 18.326], [4.701, 5.862, 18.14], [8.916, 9.648, 13.303], [0.464, 6.284, 16.596], [9.327, 6.21, 15.763], [3.804, 4.848, 15.947], [1.513, 4.919, 20.261], [7.442, 0.209, 12.933], [7.321, 1.239, 14.47], [8.621, 2.792, 16.889], [3.638, 6.624, 16.634], [2.401, 0.537, 15.146], [2.177, 5.964, 17.947], [4.173, 1.136, 15.358], [8.84, 7.318, 19.874], [1.092, 0.272, 16.707]]}, "run_times": ["melt and quench of 2 cells with the learned potential PET-MAD, 64 runs (170 atoms): 2,412 to 5,219 s each on 4 vCPUs (AMD EPYC, Intel Xeon).", "r²SCAN relaxation, 128 runs (170 atoms): 120 to 754 s each on 16 vCPUs (AMD EPYC, Intel Xeon).", "HSE06 single point, 4 runs (170 atoms): 473 to 785 s each on 16 vCPUs (AMD EPYC, Intel Xeon)."]}